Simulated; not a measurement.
{"formula": "InS", "space_group": "R3m", "property": "Raman spectrum", "method": {"name": "harmonic modes at Γ, from force constants by displacements in r²SCAN+rVV10, and Born charges and Raman tensors by perturbation theory in r²SCAN, with Placzek's formula for a powder's areas at 532 nm and 300 K, off resonance", "program": "The DFT code, with our own scripts for the modes, their symmetries and their areas", "known_error": "In our tests on 40 insulators, half of 110 measured Raman lines were met within 1.4%, and nine in ten within 7%; the line of largest area was the one that is measured strongest in 8 of 10 crystals (whose spectra we took from memory), and no efficiency was set against a measured one."}, "notes": ["Strongest means of largest area. Widths aren't calculated, and a narrow line may stand taller.", "Only a few kinds of bond are examined in naming a mode's motion, so it may also stretch others.", "Stability away from Γ wasn't calculated.", "The remaining notes are on the crystal's structure and ground state.", "The gap in r²SCAN+rVV10 is typically 20 to 30% too narrow, by our tests."], "caution": "Some of these results are doubtful; see the notes after them.", "values": {"lines_allowed_by_symmetry": 6, "strongest_line_cm-1": 144, "strongest_line_percent_of_area": 64, "strongest_line_efficiency_1e-9_per_cm_per_sr": 4700, "total_efficiency_1e-9_per_cm_per_sr": 7300, "lines": [{"frequency_cm-1": 48, "symmetry": "E", "area_percent_of_strongest": null, "kinetic_energy_and_motion": "In 82%, S 18%"}, {"frequency_cm-1": 144, "symmetry": "A1", "area_percent_of_strongest": 100, "kinetic_energy_and_motion": "In 70%, S 30%"}, {"frequency_cm-1": 256, "symmetry": "E", "area_percent_of_strongest": 1, "kinetic_energy_and_motion": "S 78%, In 22%; stretches In–S"}, {"frequency_cm-1": 258, "symmetry": "E", "area_percent_of_strongest": 6, "kinetic_energy_and_motion": "S 82%, In 18%; stretches In–S"}, {"frequency_cm-1": 265, "symmetry": "A1", "area_percent_of_strongest": "<1", "kinetic_energy_and_motion": "S 78%, In 22%"}, {"frequency_cm-1": 296, "symmetry": "A1", "area_percent_of_strongest": 50, "kinetic_energy_and_motion": "S 70%, In 30%"}], "optical_modes_by_where_symmetry_allows_them": {"Raman and infrared": "3A1 + 3E"}, "mean_electronic_permittivity": 6.25}, "structure": {"cell": {"a": 3.869, "c": 24.354}, "sites": [["In", "3a", 0, 0, 0], ["In", "3a", 0, 0, 0.1146], ["S", "3a", 0, 0, 0.2853], ["S", "3a", 0, 0, 0.4959]], "relaxed_in": "r²SCAN+rVV10", "starting_structure": "a calculated one from the Open Quantum Materials Database"}, "ground_state": {"method": "r²SCAN+rVV10", "program": "dft", "energy_above_hull_meV_per_atom": 14, "magnetic_order": "none"}, "notes_on_the_results": {"notes": ["Its lines under 50 cm⁻¹ aren't counted among the strongest, in the shares or in the efficiencies. They lie close to the laser's own line, and their areas go nearly as the inverse square of an unsure frequency. As calculated, and in percent of the strongest line above 50 cm⁻¹, the area is 43 at 48 cm⁻¹.", "In the vibration at 144 cm⁻¹, with the largest move of an atom taken as 0.1 Å, the first-order changes of length include +0.16 Å for In–In (2.79 Å long).", "For the three strongest lines above 50 cm⁻¹, the sites with at least 15% of the kinetic energy are: In1 (35%), In2 (35%), S2 (15%) and S1 (15%) in the A1 line at 144 cm⁻¹; S1 (37%), S2 (33%) and In1 (16%) in the A1 line at 296 cm⁻¹; S1 (65%), S2 (16%) and In1 (15%) in the E line at 258 cm⁻¹. An element's sites are numbered in the structure's order.", "With a least direct gap of only 1.21 eV in r²SCAN+rVV10, the Raman strengths are rough, and in our test a gap of 1.2 eV gave ZnO the wrong strongest line. They grow fast as a gap narrows, so any error in the gap shows in them, and a laser of 2.33 eV that is near the real gap, or above it, gives other strengths, by resonance.", "Polar modes are given at their transverse frequencies, with only the Raman area that is scattered within about 15 cm⁻¹ of those. Their longitudinal and oblique waves scatter at other frequencies, up to 316 cm⁻¹, and are left out of the lines, the total and the shares.", "The remaining notes are on the crystal's structure and ground state.", "The crystal lies 14 meV per atom above another structure of this formula, a measured one (COD 1540925) in space group Pnnm."]}, "run_times": {"this_property": ["r²SCAN+rVV10 finite-difference Γ-point phonons with their ground state (4 atoms, 256 k-points): 27 s on 16 vCPUs (Intel Xeon).", "r²SCAN DFPT permittivity and Born charges with their ground state (4 atoms, 256 k-points, 1,372-point k-mesh for the density and further k-points of its own for the field's response): 77 s on 4 vCPUs (AMD EPYC).", "r²SCAN DFPT Raman tensors and χ⁽²⁾ with their ground state (4 atoms, 6×6×6 k-mesh, 16×16×16 k-mesh for the density and further k-points of its own for the field's response): 5.7 min on 16 vCPUs (Intel Xeon).", "Together these used 1.7 vCPU-hours."]}}